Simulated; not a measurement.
{"formula": "Cs4CeY3Se8", "space_group": "R-3m", "property": "refractive index and optical absorption", "method": {"name": "r²SCAN+rVV10 by independent particles, moved to HSE06's gap, without excitons, local fields, phonons or spin–orbit coupling", "program": "dft", "known_error": "We have no test on magnets, and in our tests on 54 other crystals with direct gaps over 1.2 eV, it missed the refractive index measured below the gap by 3% on average."}, "notes": ["Spin–orbit coupling, which is left out, splits a partly filled f shell, and may change the gap and this spectrum markedly.", "The onsets share the error of HSE06's gap. We have no test on such magnets, and in our tests on 44 magnetic insulators of 3d metals HSE06 missed the measured gap by 0.7 eV on average.", "The remaining notes are on the crystal's structure and ground state.", "r²SCAN leaves the 4f electron of trivalent Ce at the Fermi level, which can make an insulator a metal. A partly filled 4f shell has several states in r²SCAN, and a calculation can end in one that is up to 0.1 eV per atom above the lowest.", "Beside the open 4f shell of trivalent Ce, Eu or Yb, the gap in r²SCAN+rVV10 usually opens at the 4f levels, and was 4 to 8 times too narrow in our tests on five oxides.", "r²SCAN+rVV10 can choose the wrong magnetic order, or give one to a crystal that really has none."], "caution": "Some of these results are doubtful; see the notes after them.", "values": {"refractive_index_at_long_wavelengths": 2.09, "electronic_permittivity": 4.39, "refractive_index_at_589_nm": 2.16, "refractive_index_at_589_nm_by_polarisation": {"across c": 2.18, "along c": 2.12}, "birefringence_at_long_wavelengths": 0.053, "birefringence_at_589_nm": 0.064, "abbe_number": null, "onset_of_direct_absorption_at_1_per_μm_eV": 4.68, "onset_above_band_gap_eV": 2.0, "onset_of_direct_absorption_at_10_per_μm_eV": 4.83, "direct_absorption_at_589_nm_per_μm": 0, "efficiency_of_an_ideal_solar_cell_0.5_μm_thick_by_direct_absorption_percent": 2.0}, "structure": {"cell": {"a": 8.527, "c": 24.95}, "sites": [["Cs", "3a", 0, 0, 0], ["Cs", "9e", 0.5, 0, 0], ["Ce", "3b", 0, 0, 0.5], ["Y", "9d", 0.5, 0, 0.5], ["Se", "6c", 0, 0, 0.2287], ["Se", "18h", 0.1625, 0.8375, 0.1038]], "relaxed_in": "r²SCAN+rVV10", "starting_structure": "a calculated one from the Alexandria database"}, "ground_state": {"method": "r²SCAN+rVV10", "program": "dft", "energy_above_hull_meV_per_atom": 4, "magnetic_order": "ferromagnetic", "kind_of_order_is_decided_in_this_method": false}, "notes_on_the_results": {"notes": ["Every transition is moved up by 1.97 eV, which makes the least direct gap 2.69 eV, as in HSE06. That is also its band gap, to within 0.02 eV. The calculated cell is nearly 4 copies of a smaller one, whose bands it folds together, so the least direct gap here may be an indirect gap of that smaller cell.", "The transition across r²SCAN+rVV10's least direct gap, at Γ in this cell's folded zone, is weak: its Kane energy 2|p|²/m is 0.02 eV, as a mean over polarisations (0.03 across c and 0.01 along c). That is summed over the 3 transitions within about 0.03 eV of the lowest. The first transition at that point whose mean Kane energy is 1 eV or more lies 1.99 eV higher.", "Direct absorption that is under 1 per μm, but can still matter in a thick piece, begins at the least direct gap of 2.69 eV.", "The polarisations' onsets lie close together: their spread, from where one reaches 1 per μm to where all do, is 0.01 eV.", "Up to 10 eV, the mean ε₂, smoothed by 0.1 eV, has peaks of 6.4 at 5.6 eV and 8.5 at 8.5 eV.", "The mean index rises by 0.0523 from 656 to 486 nm, for an Abbe number of 22.2, which doesn't count, since the crystal absorbs at or near those wavelengths.", "Sunlight (AM1.5G) offers 4.2 mA/cm² above the band gap of 2.67 eV, of which a film 500 nm thick on a mirror, with no reflection at its front, absorbs 1.0. With only the radiative loss of a perfect absorber with that gap, a film's efficiency would be 2.0%. That is as uncertain as the absorption near the edge.", "The shift exceeds the gap that it corrects, so the strength of the absorption near the edge is uncertain. Where that absorption is strong, the index is uncertain too, even at long wavelengths. In a magnet one shift for all transitions is crude, and those within an ion's own shell, which colour many such crystals, are missing. r²SCAN+rVV10 misplaces the f levels of Ce, so the transitions from or to them are unreliable.", "The remaining notes are on the crystal's structure and ground state.", "The magnetic order is undecided, since the lowest states are too close to rank with confidence. The spins lie 8.5 Å or more apart and hardly couple, so they would be paramagnetic at all but the lowest temperatures."]}, "run_times": {"this_property": ["HSE06 single point with band energies (16 atoms, 16 k-points, bands at 4 k-points, spin-polarised): 6.3 min on 16 vCPUs (Intel Xeon).", "r²SCAN+rVV10 single point with independent-particle optics, 2 runs (16 atoms, 128 k-points, spin-polarised): 41 s (1 k-point for the optics, 54 empty bands) and 7.1 min (118 empty bands, k·p interpolation between the k-points) on 16 vCPUs (AMD EPYC).", "Together these used 3.8 vCPU-hours."]}}